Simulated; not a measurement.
{"material": "amorphous Zr₄₇Al₃₁Hf₁₁Y₁₁ oxynitride with 45% N", "nominal_atomic_percent": {"Al": 12.6, "Hf": 4.47, "N": 26.72, "O": 32.65, "Y": 4.47, "Zr": 19.1}, "how_its_cells_were_made": "The learned potential PET-MAD-S 1.6 cooled 6 melts of about 100 atoms (starting temperature 3600 to 4300 K) at 79 to 95 K/ps, with its pressure corrected to DFT's, to 45% of their starting temperature, and then to 300 K in a few ps. VASP, in r²SCAN+rVV10 without spin, then relaxed each glass's atoms and volume at 0 K. Springs kept the hot anions from pairing. So fast a quench leaves more disorder than a real glass has, and the composition may really crystallise or unmix.", "cell": "Number 6 of 6. One cell's values scatter about the glass's.", "atoms_in_the_cell": {"Al": 13, "Hf": 5, "N": 27, "O": 33, "Y": 4, "Zr": 19}, "structure": {"method": "A learned potential's quench, last relaxed in r²SCAN+rVV10 by our DFT code.", "cubic_cell_side_angstrom": 10.733, "positions_angstrom": {"Al": [[8.64, 6.71, 1.32], [10.73, 6.7, 10.25], [6.87, 5.2, 6.48], [8.8, 2.93, 0.07], [7.22, 2.52, 5.84], [6.53, 0.73, 3.8], [0.15, 8.51, 5.7], [4.05, 1.01, 5.09], [7.44, 4.25, 2.48], [9.0, 8.47, 3.78], [0.56, 6.26, 7.37], [0.58, 1.13, 0.3], [0.7, 3.84, 9.29]], "Hf": [[2.72, 9.62, 6.46], [6.3, 0.56, 0.89], [1.4, 1.2, 8.0], [9.64, 5.23, 4.23], [0.38, 9.31, 8.85]], "N": [[5.42, 7.89, 2.31], [3.42, 4.4, 6.44], [8.52, 9.81, 7.58], [5.76, 6.38, 5.73], [10.59, 0.58, 9.32], [7.41, 6.67, 10.62], [7.91, 5.77, 7.91], [9.68, 8.24, 10.03], [8.11, 5.95, 2.95], [8.19, 4.18, 5.49], [2.55, 9.76, 8.81], [4.06, 7.06, 10.71], [1.92, 7.97, 5.39], [4.8, 4.41, 9.31], [2.97, 2.32, 4.14], [3.46, 0.95, 6.84], [2.95, 1.93, 9.12], [10.27, 7.24, 4.29], [7.95, 1.03, 4.92], [3.6, 4.01, 1.76], [8.18, 1.23, 0.1], [4.52, 9.9, 0.36], [4.99, 0.91, 2.58], [10.32, 0.72, 1.88], [2.11, 4.51, 10.17], [0.5, 3.0, 7.65], [0.7, 10.21, 6.8]], "O": [[9.92, 9.71, 4.66], [2.04, 6.36, 1.7], [6.99, 2.57, 2.95], [5.44, 10.3, 4.71], [7.28, 9.73, 10.58], [4.28, 8.42, 6.72], [1.97, 1.89, 1.14], [7.63, 0.04, 2.47], [6.35, 3.58, 7.16], [7.49, 8.33, 4.65], [0.86, 9.85, 0.32], [10.6, 5.44, 8.86], [2.27, 6.45, 7.54], [10.72, 1.77, 4.6], [10.41, 7.76, 7.31], [9.42, 3.66, 2.74], [8.94, 8.39, 2.01], [8.38, 3.47, 9.19], [1.49, 7.46, 9.79], [10.64, 5.16, 6.17], [3.52, 6.43, 3.88], [6.04, 0.35, 8.03], [8.5, 1.95, 7.19], [5.51, 2.17, 5.2], [2.99, 10.36, 4.48], [0.94, 4.96, 3.76], [7.56, 4.04, 0.72], [5.73, 4.9, 2.95], [10.19, 5.88, 0.94], [2.47, 8.96, 2.35], [6.24, 8.21, 8.65], [10.59, 3.04, 10.71], [5.33, 1.75, 10.34]], "Y": [[1.13, 4.24, 1.6], [1.56, 0.78, 3.16], [6.34, 9.19, 6.48], [1.56, 3.51, 5.43]], "Zr": [[4.38, 3.04, 7.43], [9.08, 1.69, 3.21], [9.53, 0.38, 6.14], [3.7, 3.06, 10.66], [3.68, 6.53, 5.91], [4.03, 6.03, 1.87], [4.22, 0.27, 9.07], [6.89, 4.89, 9.6], [2.64, 8.81, 0.17], [1.49, 7.14, 3.53], [8.22, 7.75, 8.66], [5.85, 8.14, 0.0], [4.34, 9.6, 2.88], [9.24, 10.01, 0.77], [9.25, 4.01, 7.38], [3.25, 5.86, 9.24], [6.39, 6.8, 3.81], [4.66, 2.97, 3.19], [7.91, 0.7, 8.79]]}}, "density": {"method": "The volume that VASP's r²SCAN+rVV10 gave after the learned potential's quench.", "known_error": "It was 4% from the measured density (root mean square) in 45 oxide glasses and dense films.", "g_per_cm3": 5.69}, "thermal_conductivity": {"method": "Calculated by the harmonic theory of Allen and Feldman, in r²SCAN+rVV10 without spin, by our plane-wave PAW DFT code. That relaxed the cell's atoms again at its volume, to 0.003 eV/Å, and found its force constants by perturbation theory, at 500 eV and Γ. They were interpolated to 4×4×4 wavevectors, with the long-ranged forces of the Born charges. A mode's diffusivity sums its couplings to the others by the heat flux, and we gave that sum's delta function a Gaussian's standard deviation of 1.2 meV, which is four spacings of the lower half of the modes. The modes have Bose–Einstein statistics, and the structure is frozen at every temperature. Anharmonicity, the long free paths of sound waves, any electrons' heat and a film's interfaces are left out.", "known_error": "It usually reads low, and it failed its check on films. For about 55 bulk oxide glasses at room temperature, it gave a median 0.8 of the measured value, and 0.65 to 1.1 for eight in ten. About a quarter of those were measured as diffusivities, which we multiplied by our own heat capacities. For 19 oxide and nitride films the median was 0.8 too, but that range was 0.5 to 1.6, and it predicted the changes between one laboratory's films no better than assuming none. In–Zn and In–Ga–Zn oxides read 0.45 to 0.75, and no oxide of Hf or Zr could be checked. Other temperatures are nearly unchecked, and the cold values can be much lower still, as Si₃N₄'s was at 100 K.", "at_300_k_w_per_m_k": 0.968, "along_x_y_and_z_at_300_k_w_per_m_k": [0.995, 0.931, 0.978], "by_temperature_w_per_m_k": {"100 K": 0.446, "150 K": 0.64, "200 K": 0.786, "250 K": 0.892, "300 K": 0.968, "400 K": 1.06, "500 K": 1.12, "600 K": 1.15}}, "dielectric_response": {"method": "Perturbation theory in r²SCAN+rVV10 by our DFT code, on a shifted 2×2×2 mesh, with the ions' part from the harmonic modes at Γ. One soft mode can dominate that part in a cell.", "known_error": "These weren't themselves checked against measurements. In 356 oxide cells both constants were a median 2% above those of a method in VASP, whose static constant erred by about 25% against measured oxides. That one was 1.6 to 1.8 times too high for five of nine films with much La or Zr, and only 0.4 to 0.6 of the four highest measured constants, those of Nb₂O₅, SrTa₂O₆, LaLuO₃ and a bismuth borate.", "electronic_dielectric_constant": 5.62, "static_dielectric_constant": 25.1, "mean_born_charges_e": {"Al": 2.96, "Hf": 4.61, "N": -3.18, "O": -2.53, "Y": 3.96, "Zr": 4.85}}, "run_times": ["r²SCAN+rVV10 relaxation, perturbation theory with a field and Allen–Feldman sums in our DFT code (101 atoms): 398 s on 16 vCPUs (AMD EPYC)."]}